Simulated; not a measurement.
{"formula": "In3SiF7", "space_group": "Cm", "property": "relaxed structure and formation energy", "method": {"name": "r²SCAN+rVV10", "program": "dft", "known_error": "On layered crystals in our tests, it missed measured formation enthalpies by 0.08 eV per atom and volumes by 1.9% on average; but in 131 F-rich crystals, r²SCAN+rVV10, mostly without a U, made every volume smaller than the measured one, by 6% on average. Its competing phases and elements may have used one too. Put on one zero, their energies agreed within 0.13 meV per atom in nine of ten, but about one magnetic run in fifty ended in another state."}, "notes": ["A learned potential took the relaxation's first steps, and DFT finished it. No distortion of lower symmetry was looked for, except any that an order of spins or orbitals brings, so the crystal may be unstable against one.", "The hull is built from a list of measured and predicted phases of these elements, in the same method. Most of those were relaxed by a learned potential and then loosely by DFT, which in a few left the potential's cell as it was.", "A label such as In1 counts that element's sites, in the structure's order.", "The formation energy is relative to fcc In, diamond Si and F₂ molecules.", "Our list of phases has no other structure of this formula, so none was compared.", "The gap of a halide in r²SCAN+rVV10 is typically 25 to 35% too narrow, by our tests."], "values": {"formation_energy_eV_per_atom": -2.585, "energy_above_hull_meV_per_atom": 32, "cohesive_energy_eV_per_atom": 4.31, "band_gap_eV": 2.12, "gap_is_direct": false, "least_direct_gap_eV": 2.7, "density_g_per_cm3": 4.58, "volume_Å3_per_atom": 16.65, "magnetic_order": "none", "dimensions_of_bonding": 2, "is_polar": true, "nearest_neighbours_Å": {"Si–F": 1.67, "In–F": 2.29}, "neighbours": {"In1": "5 F (1 at 2.29, 1 at 2.51 and 3 at 2.76 Å) [2 more F at 3.19 Å]", "In2": "4 F at 2.36 to 2.72 Å [InF₄, all to one side, with angles of 53 to 104°; 1 more F at 2.95 Å]", "Si": "6 F (1 at 1.67, 2 at 1.68 and 3 at 1.72 Å) [SiF₆ octahedron]", "F1": "3 In (1 at 2.29 and 2 at 2.36 Å)", "F2": "1 Si at 1.72 Å and 3 In (2 at 2.72 and 1 at 2.76 Å)", "F3 and F5": "1 Si at 1.67 to 1.68 Å and 1 In at 2.51 to 2.76 Å (Si–F–In 121 to 149°)", "F4": "1 Si at 1.72 Å and 2 In at 2.62 and 2.66 Å"}, "shortest_distances_of_other_pairs_Å": {"In–Si": 3.64, "In–In": 3.69}, "lowest_mixture_of_other_formulas": [{"formula": "In2SiF6", "space_group": "Fmmm", "share_of_atoms": 0.818, "formation_energy_eV_per_atom": -2.779, "structure_is_by_analogy": true}, {"formula": "InF2", "space_group": "C2/c", "share_of_atoms": 0.136, "formation_energy_eV_per_atom": -2.52, "structure_is_from": "Alexandria"}, {"formula": "In", "share_of_atoms": 0.045}], "energy_above_that_mixture_meV_per_atom": 32}, "structure": {"cell": {"a": 7.763, "b": 7.684, "c": 6.874, "beta": 116.73}, "sites": [["In", "2a", 0, 0, 0], ["In", "4b", 0.0281, 0.2422, 0.5516], ["Si", "2a", 0.5291, 0, 0.1073], ["F", "2a", 0.0543, 0, 0.3566], ["F", "2a", 0.3946, 0, 0.2496], ["F", "2a", 0.6687, 0, 0.9796], ["F", "4b", 0.1719, 0.3427, 0.2835], ["F", "4b", 0.3864, 0.1563, 0.9444]], "relaxed_in": "r²SCAN+rVV10", "before_relaxation": {"source": "a calculated one from the Alexandria database", "space_group": "Cm", "cell": {"a": 8.307, "b": 8.098, "c": 6.914, "beta": 119.22}, "sites": [["In", "2a", 0, 0, 0], ["In", "4b", 0.0281, 0.2427, 0.5419], ["Si", "2a", 0.5244, 0, 0.085], ["F", "2a", 0.0631, 0, 0.3629], ["F", "2a", 0.39, 0, 0.2159], ["F", "2a", 0.6624, 0, 0.9666], ["F", "4b", 0.1613, 0.3487, 0.2722], ["F", "4b", 0.3873, 0.1509, 0.909]]}}, "notes_on_the_results": {"notes": ["Through its 5 F, In1 shares corners with 4 In (In–F–In 114 to 126°) and 4 Si. Through its 4 F, In2 shares an edge with 1 Si, and corners with 6 In (In–F–In 94 to 126°) and 1 Si. Through its 6 F, Si shares edges with 2 In, and corners with 6 In.", "The strongest bonds, judged by their lengths, form layers, and the shortest contact between those is In–F at 2.95 Å.", "No moments survive from a start with parallel spins.", "The band gap is indirect, from a point near k = (0.32, 0.44, −0.02) to a point near k = (0.99, 0, −0.32). The least direct gap lies at a point near k = (0, 0.62, 0). Here k is in the reciprocal axes of the conventional cell."]}, "run_times": {"relaxation_and_ground_state": ["The learned potential PET-MAD, first guess at the structure, which DFT may not use (11 atoms): 13 s on 4 vCPUs (AMD EPYC).", "r²SCAN+rVV10 single point (11 atoms, 45 k-points, spin-polarised): 15 s on 4 vCPUs (AMD EPYC).", "r²SCAN+rVV10 relaxation, 2 runs (11 atoms): 9 s (45 k-points, 8 steps) and 10 s (210 k-points, 2 steps) on 16 vCPUs (AMD EPYC).", "r²SCAN+rVV10 single point with band energies (11 atoms, 45 k-points, bands at 110 k-points): 14 s on 16 vCPUs (AMD EPYC).", "r²SCAN+rVV10 single point with band energies, 2 runs (11 atoms, 45 k-points): 18 s (bands at 50 k-points) and 18 s (bands at 30 k-points) on 4 vCPUs (AMD EPYC).", "Together these used 13 vCPU-minutes."]}}